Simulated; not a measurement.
{"formula": "La2NiRu", "space_group": "P2_1/m", "property": "plasma frequency and Fermi velocity", "method": {"name": "r²SCAN", "program": "The DFT code and BoltzTraP2 26.3.1", "known_error": "In our tests on 28 metals, its plasma frequencies missed the measured ones by 13% in the median and were mostly too high, most of all in the magnets Fe and FeSn, at 1.7 and 2.6 times the measured."}, "notes": ["BoltzTraP2 interpolated the bands from 6176 irreducible k-points. The sums over the Fermi surface are at 300 K, without spin–orbit coupling. The plasma frequency is Drude's, unscreened. All electrons are taken to have one mean free path λ, which isn't calculated. Correlations that make electrons heavier are left out."], "values": {"plasma_frequency_eV": 2.35, "rms_fermi_velocity_1e5_m_per_s": 3.63, "resistivity_times_mean_free_path_1e-16_ohm_m2": 34.6, "lowest_plasma_frequency_eV": 1.7, "highest_plasma_frequency_eV": 3.05, "resistivity_times_mean_free_path_along_best_axis_1e-16_ohm_m2": 22.0, "resistivity_times_mean_free_path_along_worst_axis_1e-16_ohm_m2": 60.9}, "structure": {"cell": {"a": 6.152, "b": 4.003, "c": 7.926, "beta": 108.5}, "sites": [["La", "2e", 0.2225, 0.25, 0.4238], ["La", "2e", 0.2264, 0.25, 0.9374], ["Ni", "2e", 0.6395, 0.25, 0.2867], ["Ru", "2e", 0.6471, 0.25, 0.7827]], "relaxed_in": "r²SCAN", "starting_structure": "a calculated one from the Alexandria database"}, "ground_state": {"method": "r²SCAN", "program": "dft", "energy_above_hull_meV_per_atom": 44, "magnetic_order": "none"}, "notes_on_the_results": {"notes": ["The plasma frequency is 3.05 eV along b, 2.11 at 8° from c and 1.70 at 8° from the normal to the bc plane, with a root mean square of 2.35. On their own k-mesh, these sums have 0.37 states per eV and atom at the Fermi level.", "The resistivity times λ is 22.0 × 10⁻¹⁶ Ω m² along b, 40.3 at 7° from c and 60.9 at 7° from the normal to the bc plane, with a harmonic mean of 34.6."]}, "run_times": {"this_property": ["r²SCAN single point with band energies, 14 runs (8 atoms, 240 k-points): from 12 s (bands at 117 k-points) to 46 s (bands at 1,236 k-points) on 16 vCPUs, summing to 6.5 min.", "BoltzTraP2, band interpolation and Boltzmann transport, 4 runs (8 atoms, 8 bands): from 5 s (117 irreducible k-points) to 38 s (2,232 irreducible k-points) on 4 vCPUs (AMD EPYC), summing to 58 s.", "BoltzTraP2, band interpolation and Boltzmann transport (8 atoms, 8 bands, 6,176 irreducible k-points): 96 s on 32 vCPUs (AMD EPYC).", "Together these used 2.7 vCPU-hours."]}}